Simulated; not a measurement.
{"formula": "Sc6CuAl5", "space_group": "Cmmm", "property": "Bader charges", "method": {"name": "r²SCAN, with Bader's analysis of the density", "program": "our DFT code", "known_error": "In our tests on over 100 crystals, our DFT code's and VASP's mean charges of an element differed by 0.01 e in the median, and by about 0.3 e at most, in perchlorates, where our DFT code's match a calculation with all the electrons."}, "notes": ["Sites are numbered by element in the order of the structure's list, and are given only where an element's atoms differ by 0.05 e or more.", "A Bader charge is not an oxidation state: in a salt it's usually smaller, and in an alloy it also counts how the atoms share the space.", "Our own script averages the atoms' charges, and gives any maximum of the density on a bond between two like atoms of a non-metal or metalloid to those atoms.", "Electrons between the atoms, as in an electride, count as an atom's unless the density has a maximum there."], "structure": {"cell": {"a": 4.738, "b": 14.228, "c": 6.744}, "sites": [["Sc", "4k", 0, 0, 0.2424], ["Sc", "8n", 0, 0.3373, 0.2461], ["Cu", "2b", 0.5, 0, 0], ["Al", "2c", 0.5, 0, 0.5], ["Al", "4i", 0, 0.168, 0], ["Al", "4j", 0, 0.169, 0.5]], "relaxed_in": "r²SCAN", "starting_structure": "a calculated one from the Alexandria database"}, "values": {"mean_charges_e": {"Sc": 1.33, "Cu": -1.3, "Al": -1.34}, "charges_of_unlike_sites_e": {"Al1": -1.42, "Al2": -1.37, "Al3": -1.27}, "mean_basin_volumes_Å3": {"Sc": 12.5, "Cu": 22.1, "Al": 26.1}}, "ground_state": {"method": "r²SCAN", "program": "our DFT code", "energy_above_hull_meV_per_atom": 23, "magnetic_order": "none"}, "run_times": {"this_property": ["Our DFT code, r²SCAN single point with Bader charges (12 atoms, 384 k-points): 23 s on 4 vCPUs (AMD EPYC)."]}}